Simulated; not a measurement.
{"formula": "Tl2BiP2S7", "space_group": "C2/c", "property": "a calculation that gave no result", "of": "a U for most anions' p and metals' d shells, and the gap", "method": {"name": "ACBN0, starting from the crystal as relaxed in r²SCAN+rVV10", "program": "Octopus 16.4", "in_general": "ACBN0 gives most anions' p shells and most metals' filled or filling d shells a U, from their Hartree–Fock energy, self-consistently in PBEsol without spin–orbit coupling. Its orbitals aren't orthogonalised, which can change gaps by 1 eV. A magnet starts from its ground state's order, and its orbitals' states aren't searched. On 67 crystals, four magnetic, our tests missed measured gaps by 0.5 eV on average, and by up to 2.4. Our own scripts read the gaps from them."}, "notes": ["Its times may leave out other runs that it had begun."], "structure": {"cell": {"a": 23.042, "b": 6.69, "c": 18.422, "beta": 121.01}, "sites": [["Tl", "8f", 0.0095, 0.0288, 0.3831], ["Tl", "8f", 0.1799, 0.4966, 0.5258], ["Bi", "8f", 0.1616, 0.4525, 0.7452], ["P", "8f", 0.049, 0.4773, 0.811], ["P", "8f", 0.163, 0.0065, 0.1351], ["S", "8f", 0.0256, 0.48, 0.9006], ["S", "8f", 0.098, 0.2237, 0.8095], ["S", "8f", 0.0986, 0.2301, 0.5842], ["S", "8f", 0.1013, 0.2804, 0.308], ["S", "8f", 0.1051, 0.257, 0.1005], ["S", "8f", 0.218, 0.032, 0.765], ["S", "8f", 0.2288, 0.0124, 0.0911]], "relaxed_in": "r²SCAN+rVV10", "starting_structure": "a measured one from the Crystallography Open Database"}, "notes_on_the_results": {"notes": ["The calculation was stopped at our limit on time or memory, which doesn't show that ACBN0 fails here."]}, "run_times": {"this_calculation": ["Octopus, PBEsol ACBN0 self-consistent DFT+U ground state, unfinished (48 atoms, 2×2×2 k-mesh, 40×96×72 real-space grid): 22 s on 32 vCPUs (Intel Xeon)."]}}